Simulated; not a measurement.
{"formula": "Eu2Cu6P5", "space_group": "I4/mmm", "property": "plasma frequency and Fermi velocity", "method": {"name": "r²SCAN", "program": "The DFT code and BoltzTraP2 26.3.1", "known_error": "In our tests on 28 metals, its plasma frequencies missed the measured ones by 13% in the median and were mostly too high, most of all in the magnets Fe and FeSn, at 1.7 and 2.6 times the measured."}, "notes": ["BoltzTraP2 interpolated the bands from 684 irreducible k-points. The sums over the Fermi surface are at 300 K, without spin–orbit coupling. The plasma frequency is Drude's, unscreened. All electrons are taken to have one mean free path λ, which isn't calculated. Correlations that make electrons heavier are left out.", "These are the figures of the magnetic order that is given, and can change much with that order.", "The remaining notes are on the crystal's structure and ground state.", "r²SCAN puts Eu's filled 4f levels too high, which narrows the gap of a compound of divalent Eu or closes it, and its volume can be 5% too small. It also binds trivalent Eu too weakly, by about 0.6 eV for each Eu atom beyond its usual error, in our test against measurement.", "r²SCAN can choose the wrong magnetic order in a metal."], "caution": "The crystal's structure or ground state is in some doubt; see the notes after the results.", "structure": {"cell": {"a": 4.02, "c": 24.631}, "sites": [["Eu", "4e", 0, 0, 0.1487], ["Cu", "4d", 0, 0.5, 0.25], ["Cu", "8g", 0, 0.5, 0.0523], ["P", "2a", 0, 0, 0], ["P", "4e", 0, 0, 0.302], ["P", "4e", 0, 0, 0.3953]], "relaxed_in": "r²SCAN", "starting_structure": "a measured one from the Crystallography Open Database"}, "values": {"plasma_frequency_eV": 2.83, "rms_fermi_velocity_1e5_m_per_s": 4.61, "resistivity_times_mean_free_path_1e-16_ohm_m2": 30.2, "lowest_plasma_frequency_eV": 2.14, "highest_plasma_frequency_eV": 3.12, "resistivity_times_mean_free_path_along_best_axis_1e-16_ohm_m2": 25.4, "resistivity_times_mean_free_path_along_worst_axis_1e-16_ohm_m2": 48.7, "spin_polarisation_of_current_percent": 9}, "ground_state": {"method": "r²SCAN", "program": "dft", "energy_above_hull_meV_per_atom": 0, "magnetic_order": "ferromagnetic", "kind_of_order_is_decided_in_this_method": false}, "notes_on_the_results": {"notes": ["The plasma frequency is 3.12 eV in the ab plane and 2.14 along c, with a root mean square of 2.83.", "The resistivity times λ is 25.4 × 10⁻¹⁶ Ω m² in the ab plane and 48.7 along c, with a harmonic mean of 30.2.", "The mean plasma frequency is 2.09 eV for the majority spin and 1.91 eV for the minority spin, which add in squares. In these sums the two spins have 0.15 and 0.07 states per eV and atom, with root-mean-square velocities of 4.09 and 5.62 × 10⁵ m/s. With one relaxation time, the current's spin polarisation is 9%, in favour of the majority spin.", "The remaining notes are on the crystal's structure and ground state.", "The magnetic order is undecided, since the lowest states are too close to rank with confidence."]}, "run_times": {"this_property": ["r²SCAN single point with band energies, 8 runs (13 atoms, 576 k-points, spin-polarised): from 22 s (bands at 51 k-points) to 51 s (bands at 342 k-points) on 16 vCPUs (AMD EPYC), summing to 5.4 min.", "BoltzTraP2, band interpolation and Boltzmann transport, 4 runs (13 atoms, 19 bands): from 7 s (51 irreducible k-points) to 9 s (684 irreducible k-points) on 4 vCPUs (AMD EPYC), summing to 32 s.", "Together these used 89 vCPU-minutes."]}}